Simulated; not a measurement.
{"formula": "Sc2NiPt", "space_group": "P4/mmm", "property": "plasma frequency and Fermi velocity", "method": {"name": "r²SCAN", "program": "The DFT code and BoltzTraP2 26.3.1", "known_error": "In our tests on 28 metals, its plasma frequencies missed the measured ones by 13% in the median and were mostly too high, most of all in the magnets Fe and FeSn, at 1.7 and 2.6 times the measured."}, "notes": ["BoltzTraP2 interpolated the bands from 273 irreducible k-points. The sums over the Fermi surface are at 300 K, without spin–orbit coupling. The plasma frequency is Drude's, unscreened. All electrons are taken to have one mean free path λ, which isn't calculated. Correlations that make electrons heavier are left out."], "caution": "The crystal's structure or ground state is in some doubt; see the notes after the results.", "structure": {"cell": {"a": 4.531, "c": 3.266}, "sites": [["Sc", "2e", 0, 0.5, 0.5], ["Ni", "1a", 0, 0, 0], ["Pt", "1c", 0.5, 0.5, 0]], "relaxed_in": "r²SCAN", "starting_structure": "a calculated one from the Open Quantum Materials Database"}, "values": {"plasma_frequency_eV": 6.41, "rms_fermi_velocity_1e5_m_per_s": 6.53, "resistivity_times_mean_free_path_1e-16_ohm_m2": 7.95, "lowest_plasma_frequency_eV": 6.26, "highest_plasma_frequency_eV": 6.7, "resistivity_times_mean_free_path_along_best_axis_1e-16_ohm_m2": 7.58, "resistivity_times_mean_free_path_along_worst_axis_1e-16_ohm_m2": 8.15}, "ground_state": {"method": "r²SCAN", "program": "dft", "energy_above_hull_meV_per_atom": 12, "magnetic_order": "none"}, "notes_on_the_results": {"notes": ["The plasma frequency is 6.26 eV in the ab plane and 6.70 along c, with a root mean square of 6.41. On their own k-mesh, these sums have 0.62 states per eV and atom at the Fermi level.", "The resistivity times λ is 8.15 × 10⁻¹⁶ Ω m² in the ab plane and 7.58 along c, with a harmonic mean of 7.95.", "The remaining notes are on the crystal's structure and ground state.", "Another structure of this formula, one from the Materials Project in space group Fm-3m, lies 11 meV per atom below the crystal."]}, "run_times": {"this_property": ["r²SCAN single point with band energies, 3 runs (4 atoms, 648 k-points): from 8 s (bands at 117 k-points) to 12 s (bands at 320 k-points) on 4 vCPUs (AMD EPYC), summing to 30 s.", "BoltzTraP2, band interpolation and Boltzmann transport, 2 runs (4 atoms, 5 bands): 7 s (117 irreducible k-points) and 7 s (273 irreducible k-points) on 4 vCPUs (AMD EPYC).", "Together these used 2.9 vCPU-minutes."]}}